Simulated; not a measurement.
{"material": "amorphous SiO₂/largely crystalline HfO₂ with an oxide layer of 50% La and 50% Li", "family": "dipole layers between amorphous silica and largely crystalline hafnia", "design": {"dopant": "La", "codopant": "Li", "share": 50}, "added_cations_1e14_per_cm2": {"La": 3.63, "Li": 3.63}, "method": "Learned potentials made this structure. NEP89 quenched the two films, and PET-MAD relaxed them, and then, with every mass set to 25 u, melted the middle of the stack at 5000 K, held it at 3200 K for 4.5 ps, cooled it to 1400 K in 9 ps and then to 100 K, and relaxed it. r²SCAN at 500 eV (PAW, Γ point, dipole correction) then relaxed it for up to 12 steps, towards 0.12 eV/Å. Atoms tagged 0 stayed where the potentials put them, and those tagged 2 moved as one body. The undoped stacks' and crystalline oxides' values were calculated beforehand in the DFT code, with the same PAW files. A threshold shift is the vacuum step of a blank, which is the same stack with a layer of HfO₂, less this stack's.", "check_against_measurements": "This method missed its check: for six elements, differences between mean shifts were 0.32 V off, where 0.25 was allowed and predicting no change gives 0.44. That supports a large change's direction, and not its size. The other quantities are unchecked. No measured shift was compared for Li.", "limits": "There is no silicon channel, gate metal or fixed charge, and the layer was put at the interface by hand. The potentials have no explicit long-range electrostatics. PET-MAD's energies favour large dipoles more than r²SCAN's do, so it probably exaggerates differences between layers. The slab's free faces can set its gap. The melt's height is fixed by an assumed volume for each oxide, which the added thickness mostly repeats.", "note": "This is one small glass. Its step scatters from glass to glass by 0.6 to 1.2 V, depending on the layer, so only the mean of many is a prediction. A state's shares are as the DFT code divides it among the atoms, and another division would give other shares.", "zero_of_the_shifts": "The blank only adds HfO₂ to HfO₂, which should shift nothing, yet its vacuum step lies 0.26 ± 0.05 V from that of the stack with no layer, for an unknown cause. So the zero of these shifts is unsure by about that much, and those from the blank were mostly more negative than the measured ones.", "threshold_shift_of_all_cells_V": {"mean": -0.989, "standard_error": 0.079, "cells": 128, "mean_from_the_stack_with_no_layer": -0.724}, "r2SCAN": {"vacuum_step_hafnia_less_silica_eV": -1.951, "slab_gap_eV": 3.42, "highest_filled_state_shares": {"O": 0.95, "Si": 0.04, "Hf": 0.0, "Li": 0.0, "La": 0.01}, "lowest_empty_state_shares": {"O": 0.4, "Si": 0.0, "Hf": 0.59, "Li": 0.0, "La": 0.0}, "threshold_shift_V": 0.431, "largest_force_left_eV_per_angstrom": 0.041, "dopants": {"La": {"effective_coordination_number": 6.09, "oxygen_bond_angstrom": 2.469, "share_of_its_oxygens_on_Si": 0.57, "share_of_its_oxygens_on_Hf": 0.52}, "Li": {"effective_coordination_number": 3.23, "oxygen_bond_angstrom": 1.972, "share_of_its_oxygens_on_Si": 0.29, "share_of_its_oxygens_on_Hf": 0.86}}, "Si_O_Si_bridges": 43, "oxygens_on_one_Si": 11, "O_O_bonds": 0}, "structure_from_the_learned_potentials": {"cell_angstrom": [10.5, 10.5, 29.0], "elements": "O Si O Si O O O Si O O Si Si O O Si Si O Si O Si O O O O O O Si O O Si Si O Si O O O O O O O O O Si O Si Si Si Si O O O O O O O O Si Si O O O O Si Si O O Si O O O O Si O O Hf O Hf O O O O O O O Hf Hf O Hf O O O O O O O O O O O Hf O Hf O O O Hf Hf O Hf O Hf O O O O Hf O O O O O Hf Hf Hf O Hf O Hf O O O O O Hf Hf O Hf Hf Hf O Hf O Hf O O Li La O Li La O O La Li O O Li O La O", "tags": "1001101011100111000101100011100111001000000110010111100010001011001111101211211111111112221221112222222121112221222121212221111122212112222111221111111111111111", "positions_angstrom": [[6.402, 9.87, 18.787], [8.084, 5.656, 6.763], [2.458, 1.23, 7.959], [9.811, 0.975, 14.722], [4.497, 6.172, 10.043], [4.621, 7.228, 5.668], [2.282, 3.02, 10.051], [8.967, 0.831, 7.347], [6.254, 6.774, 12.45], [7.018, 10.072, 11.091], [1.562, 2.107, 11.169], [7.81, 8.662, 6.965], [7.625, 8.585, 8.598], [7.815, 6.621, 10.551], [6.08, 6.378, 10.774], [6.645, 9.233, 9.766], [8.011, 5.58, 8.392], [2.859, 3.557, 5.93], [8.404, 7.239, 6.436], [9.834, 9.208, 12.524], [5.014, 1.647, 7.406], [1.764, 7.154, 10.928], [0.138, 2.662, 11.687], [6.356, 9.006, 6.333], [0.539, 3.223, 8.128], [4.599, 8.04, 8.132], [6.336, 3.124, 11.13], [9.444, 4.564, 10.411], [8.926, 7.866, 12.693], [5.016, 5.669, 6.082], [3.93, 6.607, 8.558], [0.862, 8.754, 12.838], [1.24, 7.384, 9.405], [2.589, 2.293, 12.41], [9.648, 1.973, 6.399], [4.716, 5.544, 7.66], [1.309, 0.658, 10.545], [10.43, 6.488, 9.116], [6.643, 5.344, 5.998], [5.637, 10.237, 8.921], [2.336, 6.854, 8.316], [2.965, 3.714, 7.542], [6.07, 1.26, 8.553], [6.228, 4.7, 10.954], [7.583, 7.221, 13.286], [10.417, 3.417, 6.609], [4.815, 8.59, 6.602], [1.945, 7.55, 12.492], [9.85, 0.458, 8.642], [3.191, 7.719, 17.861], [6.903, 8.381, 14.248], [9.435, 10.41, 13.531], [5.784, 8.056, 10.463], [3.967, 4.629, 5.335], [7.546, 1.38, 7.906], [0.984, 8.976, 9.207], [4.06, 2.122, 13.21], [3.644, 0.997, 6.817], [3.87, 9.921, 6.387], [9.304, 4.615, 6.378], [5.32, 2.569, 12.295], [1.226, 3.705, 5.627], [8.953, 5.906, 9.647], [9.286, 3.594, 11.661], [8.76, 9.914, 6.56], [3.258, 1.998, 5.57], [0.183, 10.222, 9.807], [3.817, 3.139, 14.453], [5.983, 2.299, 9.789], [9.467, 4.345, 13.088], [8.603, 2.105, 14.899], [2.073, 2.758, 8.494], [9.748, 5.232, 18.305], [3.184, 9.11, 21.843], [8.294, 3.79, 18.174], [8.407, 7.566, 19.97], [1.432, 7.996, 22.128], [1.461, 7.804, 20.069], [10.193, 8.114, 17.886], [4.894, 5.925, 15.579], [1.235, 0.359, 18.733], [4.743, 5.45, 18.97], [4.962, 2.31, 19.925], [10.083, 2.668, 17.913], [3.073, 1.626, 19.329], [3.154, 6.609, 19.494], [6.775, 7.455, 17.714], [10.183, 0.083, 23.231], [8.431, 4.181, 23.657], [4.93, 4.18, 23.665], [7.237, 4.842, 19.411], [8.434, 1.375, 23.606], [1.435, 9.435, 23.655], [4.89, 7.897, 19.946], [1.823, 9.343, 15.818], [1.404, 2.598, 20.078], [10.182, 9.11, 21.842], [8.431, 9.432, 23.657], [4.932, 6.623, 23.608], [3.184, 5.33, 23.233], [10.179, 1.333, 21.647], [3.184, 0.08, 23.234], [1.429, 6.624, 23.6], [8.443, 2.581, 20.018], [1.428, 1.376, 23.604], [10.22, 1.467, 19.548], [10.3, 6.832, 19.416], [8.793, 0.17, 19.087], [6.683, 0.081, 23.234], [3.185, 3.861, 21.842], [8.431, 2.745, 22.131], [2.732, 2.941, 17.849], [6.678, 3.862, 21.844], [3.184, 1.334, 21.651], [4.933, 9.431, 23.661], [1.032, 4.17, 17.58], [6.677, 6.584, 21.652], [9.649, 0.137, 16.146], [6.68, 9.112, 21.841], [0.771, 1.616, 14.562], [10.182, 6.583, 21.647], [8.431, 7.996, 22.131], [6.681, 5.33, 23.235], [0.572, 9.72, 17.216], [6.993, 2.168, 17.821], [8.593, 4.158, 14.915], [5.013, 8.613, 16.052], [4.768, 9.048, 17.997], [1.435, 4.182, 23.657], [3.184, 6.584, 21.65], [4.936, 1.374, 23.61], [4.117, 0.583, 13.618], [8.434, 6.622, 23.601], [6.387, 7.113, 15.815], [6.547, 6.644, 19.524], [10.183, 3.859, 21.842], [4.932, 7.994, 22.132], [1.434, 2.745, 22.13], [10.183, 5.33, 23.23], [10.286, 4.338, 15.795], [6.925, 1.098, 19.486], [3.846, 0.227, 18.182], [4.931, 2.743, 22.134], [6.681, 1.336, 21.65], [2.312, 4.923, 16.157], [8.172, 8.956, 18.601], [1.45, 3.984, 14.048], [7.338, 4.457, 16.474], [8.052, 1.143, 16.597], [4.512, 3.907, 16.569], [7.827, 6.101, 14.458], [3.363, 8.152, 12.994], [5.382, 9.351, 12.599], [5.618, 4.012, 19.682], [1.698, 6.266, 13.471], [9.728, 9.691, 10.991], [2.242, 0.168, 14.441], [7.88, 2.793, 11.625], [2.912, 7.315, 15.454], [1.587, 5.461, 19.007]]}, "structure_after_r2SCAN": {"cell_angstrom": [10.5, 10.5, 29.0], "elements": "O Si O Si O O O Si O O Si Si O O Si Si O Si O Si O O O O O O Si O O Si Si O Si O O O O O O O O O Si O Si Si Si Si O O O O O O O O Si Si O O O O Si Si O O Si O O O O Si O O Hf O Hf O O O O O O O Hf Hf O Hf O O O O O O O O O O O Hf O Hf O O O Hf Hf O Hf O Hf O O O O Hf O O O O O Hf Hf Hf O Hf O Hf O O O O O Hf Hf O Hf Hf Hf O Hf O Hf O O Li La O Li La O O La Li O O Li O La O", "tags": "1001101011100111000101100011100111001000000110010111100010001011001111101211211111111112221221112222222121112221222121212221111122212112222111221111111111111111", "positions_angstrom": [[6.056, 9.754, 18.879], [8.084, 5.656, 6.763], [2.458, 1.23, 7.959], [9.669, 0.938, 14.732], [4.497, 6.156, 10.038], [4.621, 7.228, 5.668], [2.257, 2.989, 10.06], [8.967, 0.831, 7.347], [6.199, 6.763, 12.453], [6.98, 10.054, 11.106], [1.514, 2.102, 11.183], [7.81, 8.662, 6.965], [7.625, 8.585, 8.598], [7.805, 6.6, 10.559], [6.072, 6.361, 10.78], [6.635, 9.225, 9.765], [8.011, 5.58, 8.392], [2.859, 3.557, 5.93], [8.404, 7.239, 6.436], [9.749, 9.174, 12.52], [5.014, 1.647, 7.406], [1.76, 7.144, 10.92], [0.118, 2.704, 11.734], [6.356, 9.006, 6.333], [0.539, 3.223, 8.128], [4.599, 8.04, 8.132], [6.292, 3.098, 11.142], [9.427, 4.555, 10.421], [8.812, 7.867, 12.774], [5.016, 5.669, 6.082], [3.93, 6.607, 8.558], [0.767, 8.689, 12.836], [1.238, 7.383, 9.399], [2.532, 2.264, 12.432], [9.648, 1.973, 6.399], [4.716, 5.544, 7.66], [1.232, 0.644, 10.594], [10.43, 6.488, 9.116], [6.643, 5.344, 5.998], [5.637, 10.237, 8.921], [2.336, 6.854, 8.316], [2.965, 3.714, 7.542], [6.07, 1.26, 8.553], [6.209, 4.679, 10.993], [7.47, 7.224, 13.362], [10.417, 3.417, 6.609], [4.815, 8.59, 6.602], [1.86, 7.496, 12.497], [9.85, 0.458, 8.642], [2.873, 7.626, 17.886], [6.738, 8.375, 14.294], [9.37, 10.405, 13.497], [5.778, 8.038, 10.448], [3.967, 4.629, 5.335], [7.546, 1.38, 7.906], [0.984, 8.976, 9.207], [4.001, 2.1, 13.234], [3.644, 0.997, 6.817], [3.87, 9.921, 6.387], [9.304, 4.615, 6.378], [5.268, 2.554, 12.318], [1.226, 3.705, 5.627], [8.948, 5.901, 9.651], [9.225, 3.584, 11.667], [8.76, 9.914, 6.56], [3.258, 1.998, 5.57], [0.143, 10.195, 9.816], [3.734, 3.086, 14.496], [5.936, 2.288, 9.793], [9.323, 4.32, 13.109], [8.461, 2.064, 14.874], [2.073, 2.758, 8.494], [9.421, 5.13, 18.308], [2.817, 8.977, 21.874], [7.976, 3.696, 18.2], [8.065, 7.458, 20.008], [1.065, 7.863, 22.16], [1.108, 7.692, 20.1], [9.874, 8.009, 17.897], [4.71, 5.86, 15.626], [0.9, 0.259, 18.756], [4.389, 5.334, 19.002], [4.616, 2.207, 19.955], [9.759, 2.572, 17.93], [2.718, 1.517, 19.352], [2.804, 6.512, 19.516], [6.484, 7.353, 17.757], [9.816, -0.05, 23.262], [8.064, 4.048, 23.688], [4.563, 4.047, 23.696], [6.872, 4.738, 19.406], [8.067, 1.242, 23.637], [1.068, 9.302, 23.686], [4.54, 7.781, 19.977], [1.582, 9.25, 15.856], [1.047, 2.486, 20.109], [9.815, 8.978, 21.873], [8.064, 9.3, 23.688], [4.565, 6.49, 23.639], [2.817, 5.197, 23.264], [9.812, 1.2, 21.678], [2.817, -0.053, 23.265], [1.062, 6.491, 23.631], [8.091, 2.48, 20.042], [1.061, 1.243, 23.635], [9.872, 1.358, 19.56], [9.955, 6.728, 19.418], [8.434, 0.086, 19.093], [6.316, -0.052, 23.265], [2.818, 3.728, 21.874], [8.064, 2.612, 22.162], [2.439, 2.835, 17.881], [6.311, 3.728, 21.875], [2.817, 1.201, 21.682], [4.566, 9.298, 23.692], [0.752, 4.068, 17.59], [6.31, 6.451, 21.683], [9.447, 0.077, 16.136], [6.313, 8.979, 21.872], [0.64, 1.576, 14.631], [9.815, 6.45, 21.678], [8.064, 7.863, 22.162], [6.314, 5.196, 23.266], [0.304, 9.6, 17.226], [6.643, 2.072, 17.812], [8.411, 4.116, 14.917], [4.761, 8.541, 16.09], [4.448, 8.946, 18.03], [1.068, 4.049, 23.688], [2.816, 6.451, 21.681], [4.569, 1.241, 23.641], [4.048, 0.551, 13.624], [8.067, 6.489, 23.632], [6.165, 7.087, 15.842], [6.209, 6.545, 19.555], [9.816, 3.726, 21.873], [4.565, 7.86, 22.163], [1.067, 2.612, 22.161], [9.816, 5.197, 23.261], [10.096, 4.275, 15.795], [6.56, 1.016, 19.489], [3.508, 0.106, 18.23], [4.564, 2.61, 22.165], [6.314, 1.202, 21.681], [2.09, 4.846, 16.212], [7.839, 8.867, 18.65], [1.304, 3.904, 14.065], [7.119, 4.325, 16.457], [7.846, 1.114, 16.588], [4.308, 3.844, 16.664], [7.679, 6.098, 14.537], [3.264, 8.088, 13.048], [5.28, 9.332, 12.562], [5.276, 3.925, 19.779], [1.57, 6.197, 13.449], [9.67, 9.614, 10.967], [2.12, 0.106, 14.5], [7.846, 2.741, 11.591], [2.701, 7.22, 15.458], [1.25, 5.363, 19.026]]}, "run_times": ["melt and quench of 2 cells with the learned potential PET-MAD, 64 runs (160 atoms): 3,018 to 5,734 s each on 4 vCPUs (AMD EPYC, Intel Xeon).", "r²SCAN relaxation, 128 runs (160 atoms): 147 to 932 s each on 16 vCPUs (AMD EPYC, Intel Xeon).", "HSE06 single point, 4 runs (160 atoms): 391 to 880 s each on 16 vCPUs (AMD EPYC, Intel Xeon)."]}